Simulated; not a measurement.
{"formula": "CaB3O3(OH)5·H2O", "space_group": "P-1", "property": "orbital make-up of the electronic states", "method": {"name": "r²SCAN+rVV10, with Löwdin's projections of the states", "program": "our DFT code", "known_error": "In our tests on 61 crystals, our DFT code and VASP agreed within 0.05 eV on a centre and 1 point on a share nine times in ten, but another choice of orbitals often changes a share by 10 to 60% of itself, and typically moves a centre by 0.1 eV, or by 0.3 for an early metal's d and 0.7 for a metal's p."}, "notes": ["Our DFT code projects the states on free atoms' orbitals, made orthogonal by Löwdin's method, and our own script averages over energy, so counts and shares are approximate.", "A shell's centre is the mean energy of the middle 80% of its filled states, over all its element's atoms, and its marks are the means around their 10% and 90% points. Its count includes its share of the bonds, so a formally empty shell has one too.", "What a shell has below the lowest energy that is counted, as in the 2s bands of N, O and F, is left out, so its count can be short.", "Energies are from the valence-band top, and states are counted down to −12 eV. A shell may have gaps between its marks, so its centre is a mean and needn't be a level. Weight in a distant band can pull a mark far out, and the centre too.", "The shares of the highest filled and the lowest empty state are means over any states that are degenerate with them. Those within 0.3 eV can differ, since a flatter band nearby can outweigh that state.", "The empty d shell of Ca is projected on for the shares, and not for the counts.", "The d shell of Ca is wide enough to take in part of the neighbours' states, so its weight in the filled states can be too high.", "The remaining notes are on the crystal's structure and ground state.", "The gap in r²SCAN+rVV10 is typically 20 to 30% too narrow, by our tests."], "caution": "Some of these results are doubtful; see the notes after them.", "values": {"filled_shells": {"H 1s": {"electrons_per_atom": 0.4, "centre_eV": -6.3, "lower_mark_eV": -7.9, "upper_mark_eV": -3.3}, "B 2p": {"electrons_per_atom": 1.1, "centre_eV": -5.02, "lower_mark_eV": -7.2, "upper_mark_eV": -2.3}, "O 2p": {"electrons_per_atom": 5.0, "centre_eV": -2.94, "lower_mark_eV": -7.1, "upper_mark_eV": -0.5}}, "shares_within_0.3_eV_of_the_valence_band_top_percent": {"O 2p": 96, "Ca 3d": 1, "B 2p": 1, "the rest": 2}, "shares_within_0.3_eV_of_the_conduction_band_bottom_percent": {"H 1s": 35, "O 2p": 5, "B 2p": 2, "Ca 3d": 1, "the rest": 56}, "shares_of_the_highest_filled_state_percent": {"O 2p": 98, "B 2p": 1, "the rest": 2}, "shares_of_the_lowest_empty_state_percent": {"H 1s": 34, "O 2p": 3, "B 2p": 2, "Ca 3d": 1, "the rest": 60}}, "structure": {"cell": {"a": 6.416, "b": 6.546, "c": 8.17, "alpha": 86.74, "beta": 89.57, "gamma": 77.45}, "sites": [["Ca", "2i", 0.2446, 0.4907, 0.1237], ["H", "2i", 0.0538, 0.8734, 0.2854], ["H", "2i", 0.0603, 0.3345, 0.4013], ["H", "2i", 0.1516, 0.0404, 0.0849], ["H", "2i", 0.2242, 0.4552, 0.4748], ["H", "2i", 0.2699, 0.7593, 0.5604], ["H", "2i", 0.3344, 0.0795, 0.4001], ["H", "2i", 0.3574, 0.8214, 0.8442], ["B", "2i", 0.1684, 0.208, 0.8676], ["B", "2i", 0.3011, 0.5408, 0.7622], ["B", "2i", 0.4909, 0.1787, 0.6983], ["O", "2i", 0.0415, 0.8374, 0.1734], ["O", "2i", 0.1487, 0.437, 0.8453], ["O", "2i", 0.198, 0.6584, 0.6161], ["O", "2i", 0.2088, 0.1591, 0.0416], ["O", "2i", 0.2114, 0.3488, 0.3971], ["O", "2i", 0.3331, 0.0897, 0.7621], ["O", "2i", 0.3442, 0.929, 0.393], ["O", "2i", 0.3794, 0.6728, 0.8794], ["O", "2i", 0.4949, 0.3841, 0.7174]], "relaxed_in": "r²SCAN+rVV10", "starting_structure": "a measured one from the Crystallography Open Database"}, "ground_state": {"method": "r²SCAN+rVV10", "program": "our DFT code", "energy_above_hull_meV_per_atom": 2, "magnetic_order": "none"}, "notes_on_the_results": {"notes": ["The rest of the states lies in shells that aren't named, such as most elements' outer s, or in no orbital, as between the atoms. At the conduction-band bottom it is so large that the named shells are a poor description. Most metals' empty p shells aren't projected on, so their neighbours' counts and shares take in part of that weight."]}, "run_times": {"this_property": ["Our DFT code, r²SCAN+rVV10 single point with density of states, 2 runs (40 atoms, 48 k-points, 567-point k-mesh for the density of states): 61 to 72 s each on 16 vCPUs (AMD EPYC).", "Of these, the runs added for the analysis of the shells (methods run: r²SCAN+rVV10) used 19 vCPU-minutes.", "Of these, the runs added for the analysis of the band edges (methods run: r²SCAN+rVV10) used 16 vCPU-minutes.", "A calculation may also rest on runs that weren't added for it."]}}